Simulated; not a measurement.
{"formula": "CuCr2O7·2H2O", "space_group": "P2_1/c", "property": "effective masses", "method": {"name": "r²SCAN+rVV10 without spin–orbit coupling or phonons, as the bare bands' conductivity masses, averaged over each edge's carriers at 300 K", "program": "The DFT code and BoltzTraP2 26.3.1"}, "notes": ["A carrier's mass is the harmonic mean over directions.", "The distance to the next band is the least at one k-point, among the states within 0.1 eV of the edge.", "A density-of-states mass is that of one band with both spins which would hold as many carriers.", "The moments are held in their order, which a real crystal may have lost at 300 K. Another order, even of nearly the same energy, can halve or double a heavy mass.", "Values are capped at 50 mₑ. A heavier mass is only rough, and the interpolation's noise can make it far too light.", "Coordinates of k are in the reciprocal axes of the conventional cell.", "The remaining notes are on the crystal's structure and ground state.", "Without a U, the gap in r²SCAN+rVV10 of a compound with moments on an open d shell can be several times too narrow.", "r²SCAN+rVV10 can choose the wrong magnetic order, or give one to a crystal that really has none."], "caution": "Some of these results are doubtful; see the notes after them.", "structure": {"cell": {"a": 7.214, "b": 7.464, "c": 13.065, "beta": 106.54}, "sites": [["Cu", "4e", 0.175, 0.1351, 0.3811], ["Cr", "4e", 0.2927, 0.5129, 0.2818], ["Cr", "4e", 0.3227, 0.7477, 0.4876], ["O", "4e", 0.151, 0.124, 0.8252], ["O", "4e", 0.1505, 0.6052, 0.9309], ["O", "4e", 0.1585, 0.6313, 0.1871], ["O", "4e", 0.1755, 0.2219, 0.5216], ["O", "4e", 0.1948, 0.046, 0.2438], ["O", "4e", 0.2287, 0.5921, 0.5396], ["O", "4e", 0.4115, 0.6512, 0.3892], ["O", "4e", 0.452, 0.0924, 0.7437], ["O", "4e", 0.5019, 0.6609, 0.0723], ["H", "4e", 0.0636, 0.1807, 0.5439], ["H", "4e", 0.0943, 0.5429, 0.7131], ["H", "4e", 0.1852, 0.148, 0.0312], ["H", "4e", 0.3203, -0.01, 0.2484]], "relaxed_in": "r²SCAN+rVV10", "starting_structure": "a measured one from the Crystallography Open Database"}, "values": {"electron_mass_mₑ": 18, "electron_masses_by_direction_mₑ": {"along b": 7.7, "at 6° from a": 43, "at 6° from the normal to the ab plane": "over 50"}, "electron_mass_within_layers_mₑ": 14, "electron_density_of_states_mass_mₑ": 9.5, "effective_density_of_conduction_states_at_300_K_per_cm3": 7.3e+20, "conduction_bottom_at": "zone-boundary point k = (0, 0.5, 0)", "distance_to_the_next_conduction_band_of_its_spin_eV": 0.0, "distance_to_the_conduction_bottom_of_the_other_spin_eV": 0.5, "hole_mass_mₑ": 18, "hole_masses_by_direction_mₑ": {"at 16° from the normal to the bc plane": 12, "along b": 15, "at 16° from c": "over 50"}, "hole_mass_within_layers_mₑ": 14, "hole_density_of_states_mass_mₑ": 8.3, "effective_density_of_valence_states_at_300_K_per_cm3": 6.1e+20, "valence_top_at": "near k = (0.5, 0.17, 0)", "distance_to_the_next_valence_band_of_its_spin_eV": 0.0, "distance_to_the_valence_top_of_the_other_spin_eV": 0.33}, "ground_state": {"method": "r²SCAN+rVV10", "program": "dft", "energy_above_hull_meV_per_atom": 0, "magnetic_order": "ferromagnetic", "kind_of_order_is_decided_in_this_method": false}, "notes_on_the_results": {"notes": ["Electrons, whose edge lies at the zone-boundary point k = (0, 0.5, 0): 7.68 mₑ along b, 43.3 at 6° from a and 100 at 6° from the normal to the ab plane, with a harmonic mean of 18.4. Within the layers the mass runs from 7.68 mₑ along b to 60 at 25° from [101], with a harmonic mean of 13.6, or 13.3 with the heavier counted as 50. Their density-of-states mass, that of one band with both spins which would hold as many carriers as all their valleys do, is 9.48 mₑ. Two bands of one spin meet at the edge, to within 5 meV. The other spin's edge lies about 0.50 eV higher.", "Holes, whose edge lies at a point near k = (0.5, 0.17, 0): 11.9 mₑ at 16° from the normal to the bc plane, 15.0 along b and 52 at 16° from c, with a harmonic mean of 17.7. Within the layers the mass runs from 12.7 mₑ at 25° from [101] to 15.0 along b, with a harmonic mean of 13.8. Their density-of-states mass, that of one band with both spins which would hold as many carriers as all their valleys do, is 8.35 mₑ. At the edge's own wavevector, the next band of its spin lies 0.05 eV lower. Among the states within 0.1 eV of the edge, that vertical distance falls to zero. The other spin's edge lies about 0.33 eV lower.", "The gap of these bands, 1.35 eV, is well under HSE06's, 3.44, but HSE06 can overstate the gaps of such compounds, so either may be the nearer.", "The remaining notes are on the crystal's structure and ground state.", "Its volume ends 7% smaller than in the measured structure from which it began. The calculation leaves out thermal and zero-point expansion.", "The magnetic order is undecided, since the lowest states are too close to rank with confidence."], "on_the_method": {"known_error": "We have no test on magnets or on bands as narrow as its electrons' and holes', whose masses depend strongly on the functional, and whose real carriers often hop as small polarons."}}, "run_times": {"this_property": ["r²SCAN+rVV10 single point with band energies, 7 runs (64 atoms, 72 k-points, spin-polarised): from 46 s (bands at 1 k-point) to 3.8 min (bands at 160 k-points) on 16 vCPUs (AMD EPYC), summing to 19 min.", "BoltzTraP2, band interpolation and Boltzmann transport (64 atoms, 14 bands, 196 irreducible k-points): 3 s on 4 vCPUs (AMD EPYC).", "Together these used 5.2 vCPU-hours."]}}